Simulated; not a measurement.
{"formula": "Ag2GaAlS4", "space_group": "I-4", "property": "electronic permittivity and Born charges", "method": {"name": "HSE06 perturbation theory, with the ions held, on the structure from r²SCAN", "program": "dft", "known_error": "In our tests of HSE06 on 19 crystals without moments, the electronic permittivity was typically 2% from the measured one, and at worst 35% too low."}, "notes": ["The indices and the reflectance, at normal incidence, hold well below the gap and above the vibrations, and the polarisability is by Clausius and Mossotti's relation. A single permittivity is a mean over directions, and the single index and the reflectance follow from the mean electronic permittivity. The principal indices are listed lowest first, and the birefringence is their spread.", "Tensors have x along a and y in the plane of a and b, and a Born tensor is that of the atom at its site's listed position, with a row for each direction of the field. An element's sites are numbered in the structure's order.", "The structure's stability wasn't tested in HSE06.", "The remaining notes are on the crystal's structure and ground state.", "r²SCAN puts Cu's and Ag's filled d levels too high, so such a compound's gap is typically 0.6 to 1.1 eV too narrow, and can close."], "values": {"electronic_permittivity": 5.35, "refractive_index": 2.31, "principal_refractive_indices": [2.271, 2.333, 2.333], "birefringence": 0.062, "reflectance_below_the_gap": 0.157, "electronic_polarisability_Å3_per_formula_unit": 24.1, "electronic_permittivity_tensor": [[5.44, 0, 0], [0, 5.44, 0], [0, 0, 5.16]], "born_charges_e": [{"site": "Ag1", "mean": 1.06, "tensor": [[1.16, -0.06, 0], [0.06, 1.16, 0], [0, 0, 0.88]]}, {"site": "Ag2", "mean": 1.06, "tensor": [[1.14, 0.02, 0], [-0.02, 1.14, 0], [0, 0, 0.91]]}, {"site": "Ga", "mean": 2.77, "tensor": [[2.74, -0.04, 0], [0.04, 2.74, 0], [0, 0, 2.83]]}, {"site": "Al", "mean": 2.66, "tensor": [[2.62, 0.27, 0], [-0.27, 2.62, 0], [0, 0, 2.74]]}, {"site": "S", "mean": -1.89, "tensor": [[-1.73, -0.05, 0.01], [0.05, -2.1, -0.69], [0.06, -0.6, -1.84]]}]}, "structure": {"cell": {"a": 5.746, "c": 10.355}, "sites": [["Ag", "2a", 0, 0, 0], ["Ag", "2c", 0, 0.5, 0.25], ["Ga", "2b", 0, 0, 0.5], ["Al", "2d", 0, 0.5, 0.75], ["S", "8g", 0.2077, 0.2514, 0.6262]], "relaxed_in": "r²SCAN", "starting_structure": "a calculated one from the Open Quantum Materials Database"}, "ground_state": {"method": "r²SCAN", "program": "dft", "energy_above_hull_meV_per_atom": 1, "magnetic_order": "none"}, "run_times": {"this_property": ["HSE06 single point (8 atoms, 3×3×3 k-mesh): 14 s on 16 vCPUs (Intel Xeon).", "HSE06 DFPT permittivity and Born charges with their ground state, 2 runs (8 atoms): 3.0 min (3×3×3 k-mesh) and 11 min (5×5×5 k-mesh) on 16 vCPUs (AMD EPYC).", "Together these used 3.9 vCPU-hours."]}}